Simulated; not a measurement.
{"formula": "BaAgAuSnSe4", "space_group": "C2", "property": "phonon spectrum", "method": {"name": "harmonic phonons by finite displacements in r²SCAN+rVV10", "program": "The DFT code for the forces and phonopy 4.13 for the dynamical matrices, with our own scripts for the force constants, their interpolation and the sums", "known_error": "In our tests of r²SCAN on insulators without moments, the highest optical frequency at Γ, without any longitudinal shift, was typically 1.3% from the measured one (91 crystals) and the entropy at 298 K 1.2% (62), with nine in ten within about 6 and 4%, but one soft polar mode was 30% too low. Those tests had phonopy's usual interpolation, and not this one, which hasn't been tested against measurement. It's least sure for the softest sound waves, which it can make too stiff or too soft, and so for the displacements, above all in layers, chains or molecules."}, "notes": ["The force constants are from frozen waves at 6 distinct wavevectors, on a superlattice that is at least 13 Å across.", "The LO–TO splitting is from Born charges and ε∞ found by perturbation theory with r²SCAN.", "The optical frequencies at Γ are without the shift of the longitudinal modes.", "The sums over the modes are given whether or not the crystal survives to each temperature, and leave out anharmonicity and thermal expansion.", "An instability between the calculated wavevectors could be missed, as could a weak one to a uniform strain.", "The Debye temperature is that of a Debye spectrum with the same mean frequency, and can lie far from the usual one, which rests on the sound waves.", "Wavevectors q are in the reciprocal axes of the conventional cell.", "The values leave out spin–orbit coupling.", "The remaining notes are on the crystal's structure and ground state.", "r²SCAN+rVV10 puts Cu's and Ag's filled d levels too high, so such a compound's gap is typically 0.6 to 1.1 eV too narrow, and can close."], "values": {"has_imaginary_modes": false, "highest_frequency_cm-1": 248, "optical_frequencies_at_gamma_cm-1": [32, 35, 42, 48, 58, 63, 83, 89, 92, 94, 103, 111, 126, 139, 181, 189, 199, 213, 225, 235, 238], "highest_longitudinal_frequency_at_gamma_cm-1": 248, "frequencies_at_zone_boundary_cm-1": {"q = (1, 0, 1/2)": [20, 31, 34, 38, 39, 55, 57, 60, 66, 84, 91, 93, 98, 100, 107, 121, 140, 183, 190, 200, 215, 227, 238, 242], "q = (1, 0, 0)": [25, 35, 38, 42, 53, 56, 57, 62, 80, 85, 87, 94, 97, 101, 108, 117, 135, 183, 194, 201, 215, 226, 242, 242], "q = (1/2, 1/2, 0)": [25, 29, 38, 39, 44, 49, 57, 60, 68, 85, 85, 90, 95, 103, 114, 124, 140, 181, 189, 202, 215, 226, 237, 243], "q = (0, 0, 1/2)": [26, 31, 32, 38, 41, 53, 56, 60, 62, 76, 85, 85, 98, 108, 109, 124, 143, 182, 189, 201, 215, 230, 238, 239], "q = (1/2, 1/2, 1/2)": [27, 34, 37, 39, 47, 52, 56, 58, 60, 80, 80, 87, 98, 102, 113, 126, 143, 181, 192, 200, 215, 229, 237, 241]}, "dispersion_cm-1": {"(ζ, 0, 0)": {"ζ = 0": [0, 0, 0, 32, 37, 44, 48, 62, 64, 83, 89, 93, 95, 103, 119, 126, 139, 181, 189, 200, 217, 228, 235, 244], "ζ = 1/4*": [15, 18, 26, 38, 40, 43, 49, 61, 61, 83, 88, 94, 95, 103, 117, 125, 140, 180, 188, 201, 217, 227, 236, 243], "ζ = 1/2*": [25, 32, 37, 39, 47, 51, 55, 59, 61, 82, 88, 93, 96, 104, 111, 122, 139, 181, 189, 203, 216, 226, 238, 242], "ζ = 3/4*": [26, 37, 37, 41, 52, 55, 56, 60, 77, 83, 87, 92, 98, 101, 109, 119, 136, 182, 191, 202, 216, 226, 241, 242], "ζ = 1": [25, 35, 38, 42, 53, 56, 57, 62, 80, 85, 87, 94, 97, 101, 108, 117, 135, 183, 194, 201, 215, 226, 242, 242]}, "(0, ζ, 0)": {"ζ = 0": [0, 0, 0, 32, 35, 42, 48, 58, 63, 85, 89, 92, 94, 104, 111, 136, 148, 182, 189, 199, 213, 225, 238, 244], "ζ = 1/4*": [13, 16, 23, 35, 38, 42, 51, 60, 63, 79, 89, 91, 95, 106, 110, 135, 146, 182, 190, 199, 213, 226, 239, 244], "ζ = 1/2*": [21, 29, 35, 39, 43, 48, 59, 63, 69, 72, 88, 89, 95, 108, 109, 131, 141, 182, 192, 200, 214, 226, 239, 242], "ζ = 3/4*": [24, 34, 38, 40, 50, 56, 59, 60, 76, 84, 86, 90, 94, 104, 109, 124, 136, 183, 193, 200, 215, 226, 241, 242], "ζ = 1": [25, 35, 38, 42, 53, 56, 57, 62, 80, 85, 87, 94, 97, 101, 108, 117, 135, 183, 194, 201, 215, 226, 242, 242]}, "(0, 0, ζ)": {"ζ = 0": [0, 0, 0, 32, 39, 42, 48, 60, 63, 83, 89, 93, 101, 103, 111, 126, 139, 181, 189, 204, 213, 234, 235, 239], "ζ = 1/8*": [11, 12, 24, 33, 41, 43, 48, 59, 61, 82, 88, 91, 99, 105, 111, 126, 141, 181, 189, 204, 213, 234, 236, 239], "ζ = 1/4*": [20, 22, 34, 40, 44, 46, 49, 56, 59, 80, 85, 88, 98, 107, 111, 125, 143, 182, 190, 202, 214, 232, 237, 239], "ζ = 3/8*": [25, 28, 34, 38, 42, 54, 55, 57, 59, 77, 84, 87, 98, 107, 110, 124, 143, 182, 190, 201, 215, 230, 237, 239], "ζ = 1/2": [26, 31, 32, 38, 41, 53, 56, 60, 62, 76, 85, 85, 98, 108, 109, 124, 143, 182, 189, 201, 215, 230, 238, 239]}}, "density_of_states": {"bin_width_cm-1": 20, "percent_of_modes": [1, 14, 17, 8, 14, 8, 5, 3, 0, 8, 8, 9, 4]}, "mean_frequency_cm-1": 114, "mean_frequency_by_element_cm-1": {"Ag": 80, "Ba": 70, "Au": 71, "Sn": 143, "Se": 137}, "debye_temperature_of_the_mean_frequency_K": 218, "widest_gap_cm-1": 31, "branch_groups": [{"branches": 17, "range_cm-1": [0, 148], "kinetic_energy_percent": {"Se": 43, "Ba": 18, "Au": 15, "Ag": 15}}, {"branches": 3, "range_cm-1": [179, 204], "kinetic_energy_percent": {"Se": 81, "Ag": 17}}, {"branches": 1, "range_cm-1": [213, 219], "kinetic_energy_percent": {"Se": 61, "Au": 36}}, {"branches": 3, "range_cm-1": [225, 248], "kinetic_energy_percent": {"Se": 56, "Sn": 43}}], "zero_point_energy_meV_per_atom": 21.2, "vibrational_free_energy_meV_per_atom": {"50 K": 19, "100 K": 11, "200 K": -20, "298 K": -62, "600 K": -235, "1000 K": -524}, "vibrational_entropy_J_per_K_mol_atoms": {"50 K": 10.1, "100 K": 21.4, "200 K": 36.3, "298 K": 45.8, "600 K": 62.9, "1000 K": 75.6}, "isochoric_heat_capacity_J_per_K_mol_atoms": {"50 K": 12.9, "100 K": 19.4, "200 K": 23.2, "298 K": 24.1, "600 K": 24.7, "1000 K": 24.9}, "isochoric_specific_heat_at_298_K_J_per_g_K": 0.22, "mean_on_site_force_constant_N_per_m": {"Ag": 63, "Ba": 46, "Au": 99, "Sn": 193, "Se": 107}, "rms_displacement_along_one_axis_at_298_K_Å": {"Ag": 0.179, "Ba": 0.138, "Au": 0.15, "Sn": 0.118, "Se": 0.131}, "rms_displacement_along_one_axis_at_0_K_Å": {"Ag": 0.055, "Ba": 0.046, "Au": 0.043, "Sn": 0.04, "Se": 0.047}, "rms_displacement_by_axis_at_298_K_Å": {"Ag": {"a": 0.219, "b": 0.165, "c": 0.163}, "Ba": {"a": 0.133, "b": 0.118, "c": 0.152}, "Au": {"a": 0.153, "b": 0.144, "c": 0.128}, "Sn": {"a": 0.113, "b": 0.124, "c": 0.107}, "Se": {"a": 0.126, "b": 0.137, "c": 0.128}}}, "structure": {"cell": {"a": 10.157, "b": 8.412, "c": 7.007, "beta": 130.7}, "sites": [["Ag", "2a", 0, 0, 0], ["Ba", "2b", 0, 0.3293, 0.5], ["Au", "2a", 0, 0.6582, 0], ["Sn", "2b", 0, 0.8307, 0.5], ["Se", "4c", 0.189, 0.6562, 0.896], ["Se", "4c", 0.1906, 0.0087, 0.4785]], "relaxed_in": "r²SCAN+rVV10", "starting_structure": "a calculated one from the Open Quantum Materials Database"}, "ground_state": {"method": "r²SCAN+rVV10", "program": "dft", "energy_above_hull_meV_per_atom": 13, "magnetic_order": "none"}, "notes_on_the_results": {"notes": ["For the interpolation, each force constant, apart from the dipoles' part, which is summed by Ewald's method, is shared among its pair's periodic images, with weights that fall as the seventh power of their distance, and the shares are then adjusted to meet Born and Huang's conditions of rotational invariance and zero stress. That leaves the modes at the superlattice's own wavevectors as they were calculated.", "The zone's boundary is listed only where a wave doubles the cell. The softest mode there has 42% of its kinetic energy on Se, 34% on Au and 13% on Ag.", "The dispersion's lines are in the reciprocal axes of the conventional cell, and run from Γ up to the wave that doubles the primitive cell. A point with * is interpolated, which is least sure for the lowest branches, and can make a real mode imaginary, or an imaginary one real. At ζ = 0 the longitudinal modes have their shift for that direction."]}, "run_times": {"this_property": ["r²SCAN+rVV10 single point, 117 runs: from 16 s (8 atoms, 256 k-points) to 50 s (16 atoms, 128 k-points) on 16 vCPUs (AMD EPYC), summing to 64 min.", "r²SCAN DFPT permittivity and Born charges with their ground state (8 atoms, 180 k-points, further k-points of its own for the field's response): 2.0 min on 16 vCPUs (AMD EPYC).", "phonopy, phonon spectrum and thermal properties from given force constants (8 atoms): 3 s on 4 vCPUs (AMD EPYC).", "phonopy, phonon spectrum and thermal properties from given force constants (8 atoms): 18 s on 1 vCPU (Intel Xeon).", "phonopy, phonon density of states from given force constants (8 atoms): 7 s on 1 vCPU (Intel Xeon).", "phonopy, phonon dispersion from given force constants (8 atoms): 1 s on 1 vCPU (Intel Xeon).", "Together these used 18 vCPU-hours."]}}